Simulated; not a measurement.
{"series": "Permittivity and gap: a (001) superlattice of anatase TiO₂ and another oxide, with 5 and 1 planes of cations in turn, stress-free", "what_changes": "that oxide", "about": "These values are gathered from the members' own records, and the series may have further members that aren't given here. A pair of members is compared in the methods that have both. The methods disagree on it if two put it in opposite orders, each by more than any stated margin, and it's otherwise too close to tell if one is within that margin. Signs are counted likewise. A percentage is null where the mean size is within the margin. Agreement between methods doesn't show that they're right.", "quantities": [{"quantity": "1000 over the static permittivity normal to the layers", "methods_and_checks": ["DFT in VASP at 0 K, in small ordered cells, from structures that the learned potential PET-MAD proposed. Each functional has its own relaxations. A ferroelectric cell's permittivity is that of one frozen domain. So a dopant or strain that makes it more polar can lower it here, and yet raise it at room temperature, by bringing the Curie point nearer. No such permittivity has a check against measurements. Of the checks against measurements that bear on such cells, r²SCAN+rVV10 passed 1 and missed 2, as the members' records say. None was of a superlattice."], "members": [{"member": "GeO₂", "r²SCAN+rVV10": 49.9, "PBEsol": 48.0, "LDA": 50.6}, {"member": "HfO₂", "note": "By formal charges, its ions' shifts give a polarisation in µC/cm² of 0.6 in r²SCAN+rVV10, 1.8 in PBEsol and 0 in the LDA. Its own record lists a doubt.", "r²SCAN+rVV10": 42.3, "PBEsol": 39.7, "LDA": 46.4}, {"member": "SiO₂", "note": "Its own record lists a doubt.", "r²SCAN+rVV10": 53.4, "PBEsol": 51.6, "LDA": 54.4}, {"member": "SnO₂", "r²SCAN+rVV10": 48.7, "PBEsol": 47.0, "LDA": 49.7}, {"member": "ZrO₂", "note": "By formal charges, its ions' shifts give a polarisation in µC/cm² of 1.6 in r²SCAN+rVV10, 2.2 in PBEsol and 0 in the LDA. Its own record lists a doubt.", "r²SCAN+rVV10": 40.0, "PBEsol": 38.1, "LDA": 44.7}], "agreement": {"margin": 0.6, "all methods": {"on_each_member's_sign": {"agree": 5, "disagree": 0}, "on_each_pair's_order": {"agree": 10, "disagree": 0}}, "PBEsol against r²SCAN+rVV10": {"on_each_member's_sign": {"agree": 5, "disagree": 0}, "on_each_pair's_order": {"agree": 10, "disagree": 0}, "mean_difference": -1.98, "mean_absolute_difference_as_percent_of_the_mean_size": 4.2, "mean_absolute_difference_in_changes_between_members_as_percent_of_their_mean_size": 5.5}, "LDA against r²SCAN+rVV10": {"on_each_member's_sign": {"agree": 5, "disagree": 0}, "on_each_pair's_order": {"agree": 10, "disagree": 0}, "mean_difference": 2.3, "mean_absolute_difference_as_percent_of_the_mean_size": 4.9, "mean_absolute_difference_in_changes_between_members_as_percent_of_their_mean_size": 32.3}}}, {"quantity": "1000 over the mean static permittivity", "methods_and_checks": ["DFT in VASP at 0 K, in small ordered cells, from structures that the learned potential PET-MAD proposed. Each functional has its own relaxations. A ferroelectric cell's permittivity is that of one frozen domain. So a dopant or strain that makes it more polar can lower it here, and yet raise it at room temperature, by bringing the Curie point nearer. No such permittivity has a check against measurements. Of the checks against measurements that bear on such cells, r²SCAN+rVV10 passed 1 and missed 2, as the members' records say. None was of a superlattice."], "members": [{"member": "GeO₂", "r²SCAN+rVV10": 29.8, "PBEsol": 28.0, "LDA": 31.7}, {"member": "HfO₂", "note": "By formal charges, its ions' shifts give a polarisation in µC/cm² of 0.6 in r²SCAN+rVV10, 1.8 in PBEsol and 0 in the LDA. Its own record lists a doubt.", "r²SCAN+rVV10": 8.1, "PBEsol": 16.0, "LDA": 15.6}, {"member": "SiO₂", "note": "Its own record lists a doubt.", "r²SCAN+rVV10": 31.8, "PBEsol": 31.2, "LDA": 36.1}, {"member": "SnO₂", "r²SCAN+rVV10": 21.9, "PBEsol": 19.9, "LDA": 24.3}, {"member": "ZrO₂", "note": "By formal charges, its ions' shifts give a polarisation in µC/cm² of 1.6 in r²SCAN+rVV10, 2.2 in PBEsol and 0 in the LDA. Its own record lists a doubt.", "r²SCAN+rVV10": 16.8, "PBEsol": 17.2, "LDA": 12.7}], "agreement": {"margin": 0.5, "all methods": {"on_each_member's_sign": {"agree": 5, "disagree": 0}, "on_each_pair's_order": {"agree": 9, "disagree": 1}}, "PBEsol against r²SCAN+rVV10": {"on_each_member's_sign": {"agree": 5, "disagree": 0}, "on_each_pair's_order": {"agree": 10, "disagree": 0}, "mean_difference": 0.78, "mean_absolute_difference_as_percent_of_the_mean_size": 11.7, "mean_absolute_difference_in_changes_between_members_as_percent_of_their_mean_size": 36.4}, "LDA against r²SCAN+rVV10": {"on_each_member's_sign": {"agree": 5, "disagree": 0}, "on_each_pair's_order": {"agree": 9, "disagree": 1}, "mean_difference": 2.4, "mean_absolute_difference_as_percent_of_the_mean_size": 18.6, "mean_absolute_difference_in_changes_between_members_as_percent_of_their_mean_size": 42.4}}}, {"quantity": "the permittivity between fields of ±1 MV/cm normal to the layers", "methods_and_checks": ["DFT in VASP at 0 K, in small ordered cells, from structures that the learned potential PET-MAD proposed. Each functional has its own relaxations. Of the checks against measurements that bear on such cells, r²SCAN+rVV10 passed none and missed 1, as the members' records say. None was of a superlattice."], "members": [{"member": "GeO₂", "r²SCAN+rVV10": 20.0, "PBEsol": 20.7, "LDA": 19.8}, {"member": "HfO₂", "note": "Its own record lists a doubt.", "r²SCAN+rVV10": 23.2, "PBEsol": 25.3, "LDA": 21.5}, {"member": "SiO₂", "note": "Its own record lists a doubt.", "r²SCAN+rVV10": 18.7, "PBEsol": 19.4, "LDA": 18.4}, {"member": "SnO₂", "r²SCAN+rVV10": 20.5, "PBEsol": 21.3, "LDA": 20.1}, {"member": "ZrO₂", "note": "Its own record lists a doubt.", "r²SCAN+rVV10": 25.2, "PBEsol": 26.3, "LDA": 22.3}], "agreement": {"margin": 0.7, "all methods": {"on_each_member's_sign": {"agree": 5, "disagree": 0}, "on_each_pair's_order": {"agree": 9, "disagree": 0, "too_close_to_tell": 1}}, "PBEsol against r²SCAN+rVV10": {"on_each_member's_sign": {"agree": 5, "disagree": 0}, "on_each_pair's_order": {"agree": 9, "disagree": 0, "too_close_to_tell": 1}, "mean_difference": 1.08, "mean_absolute_difference_as_percent_of_the_mean_size": 5.0, "mean_absolute_difference_in_changes_between_members_as_percent_of_their_mean_size": 19.8}, "LDA against r²SCAN+rVV10": {"on_each_member's_sign": {"agree": 5, "disagree": 0}, "on_each_pair's_order": {"agree": 9, "disagree": 0, "too_close_to_tell": 1}, "mean_difference": -1.1, "mean_absolute_difference_as_percent_of_the_mean_size": 5.1, "mean_absolute_difference_in_changes_between_members_as_percent_of_their_mean_size": 42.0}}}, {"quantity": "the gap, in eV", "methods_and_checks": ["DFT in VASP at 0 K, in small ordered cells, from structures that the learned potential PET-MAD proposed. Each functional has its own relaxations, but for the hybrids and any G₀W₀, which are on the r²SCAN+rVV10 structures. Of the checks against measurements that bear on such cells, HSE06 passed 1 and missed none, as the members' records say. None was of a superlattice."], "members": [{"member": "GeO₂", "r²SCAN+rVV10": 2.37, "PBEsol": 2.02, "LDA": 1.98, "HSE06": 3.56, "dielectric-dependent hybrid": 3.46}, {"member": "HfO₂", "note": "Its own record lists a doubt.", "r²SCAN+rVV10": 2.46, "PBEsol": 2.08, "LDA": 2.04, "HSE06": 3.6, "dielectric-dependent hybrid": 3.51}, {"member": "SiO₂", "note": "Its own record lists a doubt.", "r²SCAN+rVV10": 2.1, "PBEsol": 1.74, "LDA": 1.76, "HSE06": 3.25, "dielectric-dependent hybrid": 3.19}, {"member": "SnO₂", "r²SCAN+rVV10": 2.47, "PBEsol": 2.07, "LDA": 2.05, "HSE06": 3.62, "dielectric-dependent hybrid": 3.53}, {"member": "ZrO₂", "note": "Its own record lists a doubt.", "r²SCAN+rVV10": 2.46, "PBEsol": 2.09, "LDA": 2.04, "HSE06": 3.6, "dielectric-dependent hybrid": 3.5}], "agreement": {"margin": 0.02, "all methods": {"on_each_member's_sign": {"agree": 5, "disagree": 0}, "on_each_pair's_order": {"agree": 7, "disagree": 0, "too_close_to_tell": 3}}, "PBEsol against r²SCAN+rVV10": {"on_each_member's_sign": {"agree": 5, "disagree": 0}, "on_each_pair's_order": {"agree": 7, "disagree": 0, "too_close_to_tell": 3}, "mean_difference": -0.372, "mean_absolute_difference_as_percent_of_the_mean_size": 15.7, "mean_absolute_difference_in_changes_between_members_as_percent_of_their_mean_size": 14.5}, "LDA against r²SCAN+rVV10": {"on_each_member's_sign": {"agree": 5, "disagree": 0}, "on_each_pair's_order": {"agree": 7, "disagree": 0, "too_close_to_tell": 3}, "mean_difference": -0.398, "mean_absolute_difference_as_percent_of_the_mean_size": 16.8, "mean_absolute_difference_in_changes_between_members_as_percent_of_their_mean_size": 22.9}, "HSE06 against r²SCAN+rVV10": {"on_each_member's_sign": {"agree": 5, "disagree": 0}, "on_each_pair's_order": {"agree": 7, "disagree": 0, "too_close_to_tell": 3}, "mean_difference": 1.15, "mean_absolute_difference_as_percent_of_the_mean_size": 48.7, "mean_absolute_difference_in_changes_between_members_as_percent_of_their_mean_size": 13.3}, "dielectric-dependent hybrid against r²SCAN+rVV10": {"on_each_member's_sign": {"agree": 5, "disagree": 0}, "on_each_pair's_order": {"agree": 7, "disagree": 0, "too_close_to_tell": 3}, "mean_difference": 1.07, "mean_absolute_difference_as_percent_of_the_mean_size": 44.9, "mean_absolute_difference_in_changes_between_members_as_percent_of_their_mean_size": 16.9}}}]}